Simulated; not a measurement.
{"formula": "La6Pd13Cd4", "space_group": "Im-3m", "property": "plasma frequency and Fermi velocity", "method": {"name": "r²SCAN", "program": "The DFT code and BoltzTraP2 26.3.1", "known_error": "In our tests on 28 metals, its plasma frequencies missed the measured ones by 13% in the median and were mostly too high, most of all in the magnets Fe and FeSn, at 1.7 and 2.6 times the measured."}, "notes": ["BoltzTraP2 interpolated the bands from 120 irreducible k-points. The sums over the Fermi surface are at 300 K, without spin–orbit coupling. The plasma frequency is Drude's, unscreened. All electrons are taken to have one mean free path λ, which isn't calculated. Correlations that make electrons heavier are left out."], "values": {"plasma_frequency_eV": 2.65, "rms_fermi_velocity_1e5_m_per_s": 4.3, "resistivity_times_mean_free_path_1e-16_ohm_m2": 31.0}, "structure": {"cell": {"a": 9.896}, "sites": [["La", "12e", 0.3046, 0, 0], ["Pd", "2a", 0, 0, 0], ["Pd", "24h", 0, 0.3408, 0.3408], ["Cd", "8c", 0.25, 0.25, 0.25]], "relaxed_in": "r²SCAN", "starting_structure": "a calculated one from the Open Quantum Materials Database"}, "ground_state": {"method": "r²SCAN", "program": "dft", "energy_above_hull_meV_per_atom": 0, "magnetic_order": "none"}, "notes_on_the_results": {"notes": ["On their own k-mesh, these sums have 0.31 states per eV and atom at the Fermi level."]}, "run_times": {"this_property": ["r²SCAN single point with band energies, 7 runs (23 atoms, 5×5×5 k-mesh): from 15 s (bands at 16 k-points) to 2.5 min (bands at 320 k-points) on 16 vCPUs, summing to 9.2 min.", "BoltzTraP2, band interpolation and Boltzmann transport, 4 runs (23 atoms, 6 bands): from 3 s (16 irreducible k-points) to 4 s (120 irreducible k-points) on 4 vCPUs (AMD EPYC), summing to 14 s.", "Together these used 2.5 vCPU-hours."]}}